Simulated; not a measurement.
{"formula": "Fe4NiPd2Pt2", "space_group": "C2/m", "property": "Bader charges", "method": {"name": "r²SCAN, with Bader's analysis of the density", "program": "our DFT code", "known_error": "In our tests on over 100 crystals, our DFT code's and VASP's mean charges of an element differed by 0.01 e in the median, and by about 0.3 e at most, in perchlorates, where our DFT code's match a calculation with all the electrons."}, "notes": ["Sites are numbered by element in the order of the structure's list, and are given only where an element's atoms differ by 0.05 e or more.", "A Bader charge is not an oxidation state: in a salt it's usually smaller, and in an alloy it also counts how the atoms share the space.", "Our own script averages the atoms' charges, and gives any maximum of the density on a bond between two like atoms of a non-metal or metalloid to those atoms.", "Electrons between the atoms, as in an electride, count as an atom's unless the density has a maximum there.", "The values leave out spin–orbit coupling.", "The remaining notes are on the crystal's structure and ground state.", "r²SCAN puts the magnetic metals Cr, Fe and Co too low in energy beside many of their compounds, so one that has been made can seem unstable, most of all where that element is among its competing phases.", "r²SCAN can give a metal moments that are too large, or that the real one lacks, and can choose the wrong order."], "structure": {"cell": {"a": 11.538, "b": 3.6, "c": 6.17, "beta": 108.66}, "sites": [["Fe", "4i", 0.2221, 0, 0.3309], ["Fe", "4i", 0.4461, 0, 0.679], ["Ni", "2a", 0, 0, 0], ["Pd", "4i", 0.3386, 0, 0.9899], ["Pt", "4i", 0.1106, 0, 0.6558]], "relaxed_in": "r²SCAN", "starting_structure": "a calculated one from the Alexandria database"}, "values": {"mean_charges_e": {"Fe": 0.61, "Ni": 0.03, "Pd": -0.39, "Pt": -0.83}, "charges_of_unlike_sites_e": {"Fe1": 0.57, "Fe2": 0.64}, "mean_basin_volumes_Å3": {"Fe": 10.8, "Ni": 11.6, "Pd": 15.3, "Pt": 18.1}}, "ground_state": {"method": "r²SCAN", "program": "our DFT code", "energy_above_hull_meV_per_atom": 65, "magnetic_order": "ferromagnetic"}, "run_times": {"this_property": ["Our DFT code, r²SCAN single point with Bader charges (9 atoms, 784 k-points, spin-polarised): 91 s on 16 vCPUs (Intel Xeon)."]}}